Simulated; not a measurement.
{"formula": "CoSb2S2O4F12", "space_group": "P-1", "property": "dielectric response", "method": {"name": "r²SCAN+U+rVV10 (U = 2.3 eV on Co) finite displacements for the vibrations and the Born charges, by forces and Berry phases, and HSE06 perturbation theory for the electronic permittivity, at 0 K, in its magnetic order", "program": "dft", "known_error": "In our tests of this method on magnetic insulators in which HSE06 gave a value, most of them with a U, the electronic permittivity was typically 5% from the measured one (12 crystals, whose mean errors reached 10%), and the static one typically 7% (15, many measured at room temperature, whose mean errors reached 21%), but no tested crystal was made of layers or chains."}, "notes": ["Perturbation theory here doesn't take r²SCAN with spin, so the electronic permittivity is HSE06's, on the same structure.", "The indices and the reflectance, at normal incidence, hold well below the gap and above the vibrations, and the polarisability is by Clausius and Mossotti's relation. A single permittivity is a mean over directions, and the single index and the reflectance follow from the mean electronic permittivity. The principal indices are listed lowest first, and the birefringence is their spread.", "Tensors have x along a and y in the plane of a and b, and a Born tensor is that of the atom at its site's listed position, with a row for each direction of the field. An element's sites are numbered in the structure's order.", "The listed frequencies are harmonic, at Γ and transverse, with each degenerate set given once. Stability away from Γ wasn't calculated.", "The values leave out spin–orbit coupling.", "The remaining notes are on the crystal's structure and ground state.", "In our tests on five chlorides and bromides, the gap in r²SCAN with a U was up to 1.5 eV too narrow. We have tested no fluoride, whose gap may be several eV too narrow.", "r²SCAN+U+rVV10 can choose the wrong magnetic order, or give one to a crystal that really has none."], "caution": "The crystal's structure or ground state is in some doubt; see the notes after the results.", "structure": {"cell": {"a": 4.913, "b": 7.674, "c": 8.28, "alpha": 97.97, "beta": 90.69, "gamma": 97.92}, "sites": [["Co", "1a", 0, 0, 0], ["Sb", "2i", 0.4656, 0.7628, 0.2372], ["S", "2i", -0.0267, 0.6782, 0.7018], ["O", "2i", 0.1055, 0.7928, 0.8458], ["O", "2i", 0.2958, 0.2891, 0.342], ["F", "2i", 0.1957, 0.9132, 0.1896], ["F", "2i", 0.2639, 0.7022, 0.417], ["F", "2i", 0.2575, 0.5743, 0.1], ["F", "2i", 0.2641, 0.3805, 0.734], ["F", "2i", 0.3274, 0.0396, 0.6395], ["F", "2i", 0.3522, 0.1632, 0.9553]], "relaxed_in": "r²SCAN+U+rVV10 (U = 2.3 eV on Co)", "starting_structure": "a measured one from the Crystallography Open Database"}, "values": {"static_permittivity": 4.21, "electronic_permittivity": 2.19, "ionic_permittivity": 2.03, "refractive_index": 1.48, "principal_refractive_indices": [1.457, 1.463, 1.515], "birefringence": 0.058, "reflectance_below_the_gap": 0.037, "electronic_polarisability_Å3_per_formula_unit": 20.7, "static_permittivity_tensor": [[4.3, 0.21, -0.23], [0.21, 4.32, -0.16], [-0.23, -0.16, 4.02]], "electronic_permittivity_tensor": [[2.18, 0.04, 0.06], [0.04, 2.17, 0.06], [0.06, 0.06, 2.21]], "born_charges_e": [{"site": "Co", "mean": 2.25, "tensor": [[2.2, 0.21, 0.31], [-0.04, 2.33, -0.18], [-0.29, -0.03, 2.22]]}, {"site": "Sb", "mean": 4.2, "tensor": [[4.36, 0.06, -0.08], [0.02, 4.19, -0.17], [0.05, -0.3, 4.06]]}, {"site": "S", "mean": 1.87, "tensor": [[1.95, 0.03, 0.4], [0.25, 1.6, 0.57], [0.66, 0.54, 2.08]]}, {"site": "O1", "mean": -1.02, "tensor": [[-0.68, -0.23, -0.48], [0.02, -0.94, -0.72], [-0.15, -0.85, -1.45]]}, {"site": "O2", "mean": -0.64, "tensor": [[-0.99, 0.25, -0.07], [-0.1, -0.39, -0.17], [-0.55, 0.01, -0.54]]}, {"site": "F1", "mean": -1.02, "tensor": [[-1.23, 0.5, -0.36], [0.48, -0.98, 0.31], [-0.34, 0.32, -0.85]]}, {"site": "F2", "mean": -0.95, "tensor": [[-0.85, -0.18, 0.29], [-0.16, -0.79, 0.15], [0.34, 0.19, -1.2]]}, {"site": "F3", "mean": -0.89, "tensor": [[-0.76, -0.22, -0.09], [-0.25, -1.1, -0.12], [-0.09, -0.1, -0.81]]}, {"site": "F4", "mean": -0.86, "tensor": [[-1.05, 0.28, -0.06], [0.31, -0.9, 0.05], [-0.04, 0.03, -0.61]]}, {"site": "F5", "mean": -0.82, "tensor": [[-0.75, -0.18, -0.08], [-0.18, -0.92, -0.16], [-0.1, -0.16, -0.78]]}, {"site": "F6", "mean": -1.01, "tensor": [[-1.08, -0.41, 0.38], [-0.37, -0.94, 0.35], [0.36, 0.33, -1.0]]}], "infrared_active_frequencies_cm-1": [59, 67, 75, 91, 104, 113, 123, 148, 168, 171, 177, 200, 226, 235, 254, 261, 272, 283, 320, 328, 360, 511, 540, 546, 618, 647, 664, 673, 1127, 1313], "permittivity_that_each_adds": [0.16, 0.0, 0.1, 0.02, 0.09, 0.05, 0.06, 0.2, 0.08, 0.02, 0.08, 0.08, 0.04, 0.24, 0.14, 0.16, 0.02, 0.01, 0.03, 0.03, 0.04, 0.06, 0.02, 0.05, 0.04, 0.06, 0.04, 0.06, 0.02, 0.02], "other_optical_frequencies_cm-1": [41, 54, 62, 66, 77, 91, 105, 116, 125, 143, 174, 187, 205, 225, 252, 256, 272, 276, 280, 295, 322, 498, 529, 571, 622, 646, 666, 688, 1137, 1319], "highest_polar_longitudinal_frequency_cm-1": 1334}, "ground_state": {"method": "r²SCAN+U+rVV10", "program": "dft", "energy_above_hull_meV_per_atom": 20, "magnetic_order": "ferromagnetic", "kind_of_order_is_decided_in_this_method": false}, "notes_on_the_results": {"notes": ["Of the 2.03 that the ions add to the mean permittivity, 0.24 comes from the vibration at 235 cm⁻¹ (kinetic energy 60% F, 19% O and 10% Co), 0.20 from that at 148 cm⁻¹ (53% S, 26% O and 17% F) and 0.16 from that at 59 cm⁻¹ (46% F, 22% O, 15% S and 12% Co). The polar vibrations' mean frequency, weighted by what each adds and taken over inverse squares, is 133 cm⁻¹.", "The lowest optical vibration's kinetic energy is 46% Sb and 37% F, and the highest one's 60% O and 39% S.", "The structure's symmetry forbids piezoelectricity.", "For comparison, the crystal was relaxed again and calculated wholly in PBEsol, with a U of 3.32 eV on Co, without dispersion forces. Its volume there is 13.7% larger. That gives a mean electronic permittivity of 2.22 and a static one of 4.70, with the lowest vibration at 27 cm⁻¹. That relaxation, and any run in PBEsol with phonons or Berry phases, count in this record's times, but not in its values.", "The remaining notes are on the crystal's structure and ground state.", "Its volume ends 7% smaller than in the measured structure from which it began. The calculation leaves out thermal and zero-point expansion.", "The magnetic order is undecided, since the lowest states are too close to rank with confidence."]}, "run_times": {"this_property": ["r²SCAN+U+rVV10 finite-difference Γ-point phonons with their ground state (21 atoms, 36 k-points, spin-polarised): 2.4 h on 16 vCPUs (AMD EPYC).", "r²SCAN+U+rVV10 single point with Berry-phase polarisation, 64 runs (21 atoms, 45 k-points, spin-polarised): 80 s to 2.1 min each on 16 vCPUs (AMD EPYC), summing to 1.8 h.", "HSE06 single point (21 atoms, 12 k-points, spin-polarised): 3.8 min on 16 vCPUs (AMD EPYC).", "HSE06 DFPT permittivity and Born charges with their ground state (21 atoms, 12 k-points, spin-polarised): 9.7 min on 32 vCPUs (AMD EPYC).", "PBEsol+U single point, 4 runs (21 atoms, spin-polarised): from 12 s (18 k-points, light settings) to 19 s (36 k-points) on 4 vCPUs (AMD EPYC), summing to 61 s.", "PBEsol+U search for the lowest filling of the orbitals, 2 runs (21 atoms, spin-polarised, light settings): 13 s (8 k-points) and 63 s (12 k-points) on 4 vCPUs (AMD EPYC).", "PBEsol+U relaxation, 3 runs (21 atoms, spin-polarised): from 9 s (32 k-points, 2 steps) to 46 s (36 k-points, 12 steps) on 16 vCPUs (AMD EPYC), summing to 87 s.", "PBEsol+U single point with band energies, 2 runs (21 atoms, 120 k-points, spin-polarised): 20 s (bands at 31 k-points) and 34 s (bands at 108 k-points) on 16 vCPUs (AMD EPYC).", "PBEsol+U DFPT Γ-point phonons, permittivity and Born charges with their ground state (21 atoms, 32 k-points, spin-polarised): 34 min on 16 vCPUs (AMD EPYC).", "Together these used 82 vCPU-hours."]}}